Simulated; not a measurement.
{"formula": "RbNiPS4", "space_group": "I4/mcm", "property": "orbital make-up of the electronic states", "method": {"name": "r²SCAN+rVV10, with Löwdin's projections of the states", "program": "our DFT code", "known_error": "In our tests on 61 crystals, our DFT code and VASP agreed within 0.05 eV on a centre and 1 point on a share nine times in ten, but another choice of orbitals often changes a share by 10 to 60% of itself, and typically moves a centre by 0.1 eV, or by 0.3 for an early metal's d and 0.7 for a metal's p."}, "notes": ["Our DFT code projects the states on free atoms' orbitals, made orthogonal by Löwdin's method, and our own script averages over energy, so counts and shares are approximate.", "A shell's centre is the mean energy of the middle 80% of its filled states, over all its element's atoms, and its marks are the means around their 10% and 90% points. Its count includes its share of the bonds, so a formally empty shell has one too.", "Energies are from the valence-band top, and states are counted down to −12 eV, or −17 for Rb 4p, P 3p and S 3p. A shell may have gaps between its marks, so its centre is a mean and needn't be a level. Weight in a distant band can pull a mark far out, and the centre too.", "The shares of the highest filled and the lowest empty state are means over any states that are degenerate with them. Those within 0.3 eV can differ, since a flatter band nearby can outweigh that state.", "The rest of the states lies in shells that aren't named, such as most elements' outer s, or in no orbital, as between the atoms. Most metals' empty p shells aren't projected on, so their neighbours' counts and shares take in part of that weight.", "These states are calculated without spin–orbit coupling, which would split Rb 4p.", "The remaining notes are on the crystal's structure and ground state.", "The gap in r²SCAN+rVV10 is typically 20 to 30% too narrow, by our tests."], "structure": {"cell": {"a": 8.029, "c": 11.797}, "sites": [["Rb", "4a", 0, 0, 0.25], ["Ni", "4d", 0, 0.5, 0], ["P", "4b", 0, 0.5, 0.25], ["S", "16l", 0.1344, 0.6344, 0.1342]], "relaxed_in": "r²SCAN+rVV10", "starting_structure": "a calculated one from the Open Quantum Materials Database"}, "values": {"filled_shells": {"Rb 4p": {"electrons_per_atom": 6.0, "centre_eV": -10.69, "lower_mark_eV": -10.7, "upper_mark_eV": -10.6}, "Ni 3d": {"electrons_per_atom": 8.8, "centre_eV": -1.13, "lower_mark_eV": -3.5, "upper_mark_eV": -0.2}, "P 3p": {"electrons_per_atom": 2.8, "centre_eV": null, "lower_mark_eV": null, "upper_mark_eV": -5.0}, "S 3p": {"electrons_per_atom": 4.6, "centre_eV": -3.39, "lower_mark_eV": -6.7, "upper_mark_eV": -1.4}}, "shares_within_0.3_eV_of_the_valence_band_top_percent": {"Ni 3d": 76, "S 3p": 21, "the rest": 3}, "shares_within_0.3_eV_of_the_conduction_band_bottom_percent": {"Ni 3d": 45, "S 3p": 43, "P 3p": 2, "the rest": 10}, "shares_of_the_highest_filled_state_percent": {"Ni 3d": 65, "S 3p": 34, "the rest": 1}, "shares_of_the_lowest_empty_state_percent": {"Ni 3d": 47, "S 3p": 41, "P 3p": 1, "the rest": 11}}, "ground_state": {"method": "r²SCAN+rVV10", "program": "our DFT code", "energy_above_hull_meV_per_atom": 27, "magnetic_order": "none"}, "notes_on_the_results": {"notes": ["Part of P 3p lies far down, among the s bands, which pull its lower mark down to −14.1 eV, and can pull its centre too, which comes out at −8.48 eV, so neither is given as a value.", "The highest energy at which Rb 4p holds most of the states is −10.59 eV, and the next band begins 1.00 eV above that."]}, "run_times": {"this_property": ["Our DFT code, r²SCAN+rVV10 single point with density of states (14 atoms, 5×5×5 k-mesh, 10×10×10 k-mesh for the density of states): 16 s on 16 vCPUs (AMD EPYC)."]}}